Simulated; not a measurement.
{"formula": "Sc3MgHf", "space_group": "P2_1/m", "property": "relaxed structure and formation energy", "method": {"name": "r²SCAN", "program": "dft", "known_error": "On alloys and other crystals with few anions or none in our tests, it missed measured formation enthalpies by 0.05 eV per atom and volumes by 1.5% on average. Its competing phases and elements may have used any of our builds. Put on one zero, their energies agreed within 0.13 meV per atom in nine of ten, but about one magnetic run in fifty ended in another state."}, "notes": ["A learned potential took the relaxation's first steps, and DFT finished it. No distortion of lower symmetry was looked for, except any that an order of spins or orbitals brings, so the crystal may be unstable against one.", "The values with spin–orbit coupling rest on a further run, with no atom moved and the spins started along c. All the others leave it out.", "The hull is built from a list of measured and predicted phases of these elements, in the same method. Most of those were relaxed by a learned potential and then loosely by DFT, which in a few left the potential's cell as it was.", "In our tests the cohesive energies of 22 transition metals missed by 0.4 eV per atom on average, and a compound carries its elements' errors in proportion.", "The states at the Fermi level are averaged over about 0.1 eV.", "A label such as Sc1 counts that element's sites, in the structure's order.", "The formation energy is relative to hcp Sc (ferromagnetic in r²SCAN, unlike the real metal; the moments lower that metal by about 40 meV per Sc atom), hcp Mg and hcp Hf.", "Our list of phases has no other structure of this formula, so none was compared.", "r²SCAN can give a metal moments that are too large, or that the real one lacks, and can choose the wrong order."], "caution": "Some of these results are doubtful; see the notes after them.", "values": {"formation_energy_eV_per_atom": 0.045, "energy_above_hull_meV_per_atom": 63, "cohesive_energy_eV_per_atom": 3.99, "band_gap_eV": 0.0, "states_at_fermi_level_per_eV_per_atom": 1.01, "unenhanced_sommerfeld_coefficient_mJ_per_K2_per_mol_of_atoms": 2.38, "density_g_per_cm3": 4.73, "volume_Å3_per_atom": 23.69, "magnetic_order": "antiferromagnetic", "kind_of_order_is_decided_in_this_method": false, "net_moment_μB_per_formula_unit": 0.0, "formation_energy_with_spin_orbit_eV_per_atom": 0.043, "band_gap_with_spin_orbit_eV": 0.0, "states_at_fermi_level_with_spin_orbit_per_eV_per_atom": 1.02, "dimensions_of_bonding": 3, "is_polar": false, "nearest_neighbours_Å": {"Sc–Hf": 3.12, "Sc–Mg": 3.18}, "neighbours": {"Sc1": "4 Hf (1 at 3.12, 2 at 3.20 and 1 at 3.42 Å), 3 Mg (2 at 3.18 and 1 at 3.23 Å) and 5 Sc at 3.21 to 3.26 Å [anticuboctahedron]", "Sc2": "1 Hf at 3.20 Å, 7 Sc at 3.20 to 3.39 Å and 4 Mg (2 at 3.20, 1 at 3.22 and 1 at 3.30 Å) [anticuboctahedron]", "Sc3": "3 Hf (1 at 3.12 and 2 at 3.14 Å), 3 Mg (2 at 3.19 and 1 at 3.35 Å) and 6 Sc at 3.21 to 3.39 Å [anticuboctahedron]", "Mg": "10 Sc at 3.18 to 3.35 Å and 2 Hf at 3.25 and 3.27 Å [anticuboctahedron]", "Hf": "8 Sc at 3.12 to 3.42 Å, 2 Hf at 3.14 Å and 2 Mg at 3.25 and 3.27 Å [anticuboctahedron]"}, "lowest_mixture_of_other_formulas": [{"formula": "Sc4Mg3", "space_group": "I4/mmm", "share_of_atoms": 0.467, "formation_energy_eV_per_atom": -0.036, "structure_is_from": "Alexandria"}, {"formula": "Sc", "share_of_atoms": 0.293}, {"formula": "ScHf5", "space_group": "P-62m", "share_of_atoms": 0.24, "formation_energy_eV_per_atom": -0.006, "structure_is_from": "the Materials Project"}], "energy_above_that_mixture_meV_per_atom": 63}, "structure": {"cell": {"a": 5.684, "b": 5.168, "c": 8.53, "beta": 109.03}, "sites": [["Sc", "2e", 0.1486, 0.25, 0.1012], ["Sc", "2e", 0.3358, 0.25, 0.5039], ["Sc", "2e", 0.7404, 0.25, 0.2867], ["Mg", "2e", 0.9243, 0.25, 0.7017], ["Hf", "2e", 0.5195, 0.25, 0.9005]], "relaxed_in": "r²SCAN", "before_relaxation": {"source": "a calculated one from the Alexandria database", "space_group": "P2_1/m", "cell": {"a": 5.672, "b": 5.096, "c": 8.592, "beta": 109.05}, "sites": [["Sc", "2e", 0.15, 0.25, 0.1029], ["Sc", "2e", 0.3344, 0.25, 0.5055], ["Sc", "2e", 0.7359, 0.25, 0.2856], ["Mg", "2e", 0.9238, 0.25, 0.7003], ["Hf", "2e", 0.5186, 0.25, 0.9022]]}}, "notes_on_the_results": {"notes": ["The magnetic order is undecided, since the lowest states are too close to rank with confidence."]}, "run_times": {"relaxation_and_ground_state": ["The learned potential PET-MAD, first guess at the structure, which DFT may not use (10 atoms): 12 s on 4 vCPUs (AMD EPYC).", "r²SCAN single point, 2 runs (10 atoms): 18 s (144 k-points, light settings) and 19 s (36 k-points, spin-polarised) on 4 vCPUs (AMD EPYC).", "r²SCAN single point, 42 runs (spin-polarised): from 11 s (10 atoms, 144 k-points, light settings) to 50 s (20 atoms, 180 k-points) on 16 vCPUs (AMD EPYC), summing to 17 min.", "r²SCAN relaxation, 2 runs (spin-polarised): 27 s (10 atoms, 180 k-points, 6 steps) and 42 s (20 atoms, 105 k-points, 5 steps) on 16 vCPUs (AMD EPYC).", "r²SCAN single point, 3 runs (10 atoms, 144 k-points, spin-polarised, light settings): 24 to 88 s each on 16 vCPUs (AMD EPYC), summing to 2.3 min.", "r²SCAN single point with band energies (20 atoms, 180 k-points, bands at 161 k-points, spin-polarised): 2.2 min on 16 vCPUs (AMD EPYC).", "r²SCAN single point with density of states (20 atoms, 36 k-points, 288-point k-mesh for the density of states, spin-polarised): 52 s on 16 vCPUs (AMD EPYC).", "r²SCAN+SOC single point with density of states (20 atoms, 36 k-points, 288-point k-mesh for the density of states): 2.9 min on 16 vCPUs (AMD EPYC).", "Together these used 7.1 vCPU-hours."]}}